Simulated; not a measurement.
{"formula": "MgSn2Te4", "space_group": "C2/m", "property": "orbital make-up of the electronic states", "method": {"name": "r²SCAN+rVV10, with Löwdin's projections of the states", "program": "our DFT code", "known_error": "In our tests on 61 crystals, our DFT code and VASP agreed within 0.05 eV on a centre and 1 point on a share nine times in ten, but another choice of orbitals often changes a share by 10 to 60% of itself, and typically moves a centre by 0.1 eV, or by 0.3 for an early metal's d and 0.7 for a metal's p."}, "notes": ["Our DFT code projects the states on free atoms' orbitals, made orthogonal by Löwdin's method, and our own script averages over energy, so counts and shares are approximate.", "A shell's centre is the mean energy of the middle 80% of its filled states, over all its element's atoms, and its marks are the means around their 10% and 90% points. Its count includes its share of the bonds, so a formally empty shell has one too.", "Energies are from the valence-band top, and states are counted down to −17 eV. A shell may have gaps between its marks, so its centre is a mean and needn't be a level. Weight in a distant band can pull a mark far out, and the centre too.", "The shares of the highest filled and the lowest empty state are means over any states that are degenerate with them. Those within 0.3 eV can differ, since a flatter band nearby can outweigh that state.", "The rest of the states lies in shells that aren't named, such as most elements' outer s, or in no orbital, as between the atoms. Most metals' empty p shells aren't projected on, so their neighbours' counts and shares take in part of that weight.", "These states are calculated without spin–orbit coupling, which would split Sn 5p and Te 5p, and could mix or swap the make-up of the band edges."], "caution": "The crystal's structure or ground state is in some doubt; see the notes after the results.", "structure": {"cell": {"a": 14.87, "b": 4.421, "c": 7.045, "beta": 110.71}, "sites": [["Mg", "2a", 0, 0, 0], ["Sn", "4i", 0.2813, 0, 0.3025], ["Te", "4i", 0.0857, 0, 0.4536], ["Te", "4i", 0.3677, 0, 0.998]], "relaxed_in": "r²SCAN+rVV10", "starting_structure": "a calculated one from the Alexandria database"}, "values": {"filled_shells": {"Sn 5s": {"electrons_per_atom": 1.8, "centre_eV": -6.26, "lower_mark_eV": -9.8, "upper_mark_eV": -1.1}, "Sn 5p": {"electrons_per_atom": 2.0, "centre_eV": null, "lower_mark_eV": null, "upper_mark_eV": -1.3}, "Te 5s": {"electrons_per_atom": 1.8, "centre_eV": -11.27, "lower_mark_eV": -12.6, "upper_mark_eV": -7.7}, "Te 5p": {"electrons_per_atom": 4.5, "centre_eV": -2.71, "lower_mark_eV": -5.6, "upper_mark_eV": -0.9}}, "shares_within_0.3_eV_of_the_valence_band_top_percent": {"Te 5p": 72, "Sn 5s": 14, "Sn 5p": 10, "Te 5s": 1, "the rest": 3}, "shares_within_0.3_eV_of_the_conduction_band_bottom_percent": {"Te 5p": 48, "Sn 5p": 21, "Sn 5s": 13, "Te 5s": 10, "the rest": 7}, "shares_of_the_highest_filled_state_percent": {"Te 5p": 64, "Sn 5s": 16, "Sn 5p": 15, "Te 5s": 2, "the rest": 3}, "shares_of_the_lowest_empty_state_percent": {"Te 5p": 38, "Sn 5p": 27, "Te 5s": 14, "Sn 5s": 13, "the rest": 8}}, "ground_state": {"method": "r²SCAN+rVV10", "program": "our DFT code", "energy_above_hull_meV_per_atom": 49, "magnetic_order": "none"}, "notes_on_the_results": {"notes": ["Part of Sn 5p lies far down, among the s bands, which pull its lower mark down to −10.9 eV, and can pull its centre too, which comes out at −3.84 eV, so neither is given as a value.", "The remaining notes are on the crystal's structure and ground state.", "In r²SCAN+rVV10, a gap as narrow as this crystal's is often half the real one, or less."]}, "run_times": {"this_property": ["Our DFT code, r²SCAN+rVV10 single point with density of states (7 atoms, 245 k-points, 1,521-point k-mesh for the density of states): 36 s on 16 vCPUs (AMD EPYC)."]}}